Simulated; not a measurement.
{"step": "HCHO* → HCO* + H*", "covered_by": "Me-amd*, 4 in the cell, or 2.5 a nm²", "abbreviations": {"Me-amd": "N,N'-dimethylacetamidinate, C4H9N2"}, "face": "Ir(111)", "about": "Part of a network of reactions for the thermal atomic layer deposition of Ir on itself. The slab was cut from the crystal at rev-vdW-DF2's lattice (a = 3.859 Å), and is 11.1 Å thick, with its lowest 67% of atoms held. In rev-vdW-DF2's tests of this slab with Cl, CO and an adatom, a finer k-mesh than the energies' moved an energy of adsorption by up to 0.02 eV (1.0%), a wider cell (where the site was the same) by 0.05 eV (2.3%), and more held layers by 0.06 eV (2.9%), where the percentages are of those energies' mean size.", "method": "Plane-wave PAW DFT in our DFT code. rev-vdW-DF2 made the structures and vibrations, from starts that learned potentials proposed, and r²SCAN+rVV10, optB88-vdW and RPBE are single points on those structures. optB88-vdW is close kin to rev-vdW-DF2, so their agreement shows little. RPBE has no dispersion, so it binds large fragments too weakly, to the slab and to each other. A star marks what is adsorbed. Energies are electronic, with no zero-point energy unless they say so. PET-MAD ran with D3 dispersion. The slab is Ir150, with its lowest 100 atoms held, in a cell of 1.61 nm² by 30 Å, with a dipole correction. Its k-mesh is 2×2 shifted for structures and 3×3 shifted for energies, which are extrapolated from a Gaussian smearing of 0.2 eV. Each energy had a search for lower electronic states. rev-vdW-DF2's also tested for a magnet, and the other methods have spin only where it found one. In a bond or a structure the slab's atoms are marked (s) and the layer's (l), and z is from the slab's highest atom under the layer alone. Atoms count as bonded within 1.22 times the sum of their covalent radii plus 0.1 Å, and hollows of different stacking aren't told apart. Wavenumbers are with the slab held still, so by the reduced mass the stretch of a bond to one of its atoms is too low, by up to about half where that atom is much the lighter. The layer is held still too, so the stretch of a heavy atom's bond to one of its light atoms can be several times too low. The layer's copies are spectators, and whatever the equation names is added to them. Every structure has that same count, which stay whole on the slab but are arranged anew, and its energy is taken against the layer alone, as its own search arranged it, which needn't be the lowest way. What is added can squeeze the spectators into the rest of a small cell, which can cost more than on a wide face at this coverage. Only a metal atom that is added, bare or in a complex, may bond to spectators, and not if one of its ligands is their like. Any other bond to one counts as another species, and so as another step. Whether such a layer would form, or last at a process's temperature, isn't tested here. Each reactant and product is at its lowest found, in a cell of its own with the whole layer.", "the_layer_alone_in_rev-vdW-DF2": {"copies_by_their_bonds": {"N to 1 Ir (×2)": 4}}, "search": "The learned potential PET-MAD began 18 scans and 40 guesses with the bonds half made, tried tops in 64 further arrangements of the spectators, and refined the lowest. DFT tried 3 of its lowest paths, and a lower one may exist. Moves between sites, of the spectators too, are taken to be faster than the step.", "known_errors": ["Against 15 barriers of small molecules on Ru, Rh, Ir and NiAl, derived from measurements (three are those of functionals that match molecular beams, one of them RPBE), the mean absolute error was 0.41 eV (46% of the mean size) in rev-vdW-DF2, 0.50 (55%) in r²SCAN+rVV10, 0.35 (39%) in optB88-vdW and 0.16 (18%) in RPBE. On average rev-vdW-DF2 put the 7 from the gas 0.56 eV (77%) too low, the 5 splittings on the surface 0.29 eV (31%) too low and the 3 recombinations 0.28 eV (22%) too high. In rev-vdW-DF2, 29 differences between them of over 0.2 eV (0.87 on average) were 58% off, and 86% had the right sign. So rev-vdW-DF2 missed our pass mark (0.2 eV and 25%, with differences under 50% off and 85% right in sign). RPBE met it. Trends between faces are barely tested. No measured case had a halogen, a precursor or a large ligand, or was on Mo or a silicide.", "That check is of clean faces. Among spectators only two values were checked, water's binding among O on Ru and CO's barrier to burning among O on Rh (with 0.44 of a layer, against the measured 0.5), and the mean absolute error was 0.18 eV (20% of the mean size) in rev-vdW-DF2, 0.33 (37%) in r²SCAN+rVV10, 0.18 (21%) in optB88-vdW and 0.27 (30%) in RPBE. These are too few for a pass.", "A lower arrangement may exist. A fragment that is no step's reactant has seldom had such a start.", "Of 161 random states and tops on covered faces, a search twice as long from another seed found one lower by over 0.1 eV for 29 (18%), by 1.12 eV at most, and only a higher one for 25. It found one for 1 of the 2 that had none.", "In 14 random cases with no spin in the narrower cells, VASP's r²SCAN+rVV10 gave the saddles' heights over their two ends within 0.008 eV of this program's on average (1.0% of their mean size), and 0.04 eV at worst."], "outcome": "The top is a saddle that was converged on DFT's forces, with a negative curvature along its mode. DFT relaxations from its two sides gave the structures before and after it. Those could stop at 0.05 eV/Å, so either may be a shelf and no true minimum.", "top_above_the_reactants_eV": {"covered": {"rev-vdW-DF2": 0.12, "r²SCAN+rVV10": 0.11, "optB88-vdW": 0.16, "RPBE": 0.11, "range": "0.05 eV, 40% of their mean size (0.05 eV without RPBE)"}}, "top_above_the_free_molecule_eV": {"covered": {"rev-vdW-DF2": -0.99, "r²SCAN+rVV10": -1.22, "optB88-vdW": -0.95, "RPBE": -0.16, "range": "1.06 eV, 128% of their mean size (0.27 eV without RPBE)", "signs": "agree"}, "clean": {"rev-vdW-DF2": -0.89, "r²SCAN+rVV10": -1.12, "optB88-vdW": -0.83, "RPBE": -0.12}}, "top_above_the_products_eV": {"covered": {"rev-vdW-DF2": 0.69, "r²SCAN+rVV10": 0.79, "optB88-vdW": 0.7, "RPBE": 0.67, "range": "0.12 eV, 17% of their mean size (0.10 eV without RPBE)"}, "clean": {"rev-vdW-DF2": 0.81, "r²SCAN+rVV10": 0.92, "optB88-vdW": 0.81, "RPBE": 0.83}}, "reaction_energy_eV": {"covered": {"rev-vdW-DF2": -0.57, "r²SCAN+rVV10": -0.68, "optB88-vdW": -0.54, "RPBE": -0.56, "range": "0.14 eV, 24% of their mean size (0.14 eV without RPBE)", "signs": "agree"}}, "rise_of_the_top_from_the_clean_face_eV": {"rev-vdW-DF2": -0.1, "r²SCAN+rVV10": -0.1, "optB88-vdW": -0.12, "RPBE": -0.04, "range": "0.08 eV, of values near zero (0.02 eV without RPBE)", "signs": "agree"}, "rates": {"about": "By transition-state theory, at kT/h over the highest in free energy of the top and the two sides, with no tunnelling, diffusion or count of equivalent paths. Where two fragments meet, a constant is per site, and is to be multiplied by both coverages. The adsorbate's atoms vibrate harmonically on a rigid slab, with imaginary modes and those under 50 cm⁻¹ raised to that, which understates the entropy of what is loosely bound. They leave out the layer's own vibrations and the entropy of its arrangements.", "°C": [200, 300, 400], "forward": {"rev-vdW-DF2_zero_point_change_to_the_top_eV": -0.07, "rev-vdW-DF2_prefactor_over_the_top_at_300_°C_per_s": "2.4e+12", "log10_rate_constant_per_s": {"rev-vdW-DF2": [11.8, 11.9, 12.0], "r²SCAN+rVV10": [11.9, 12.0, 12.1], "optB88-vdW": [11.4, 11.6, 11.7], "RPBE": [11.9, 12.0, 12.1], "range": [0.5, 0.4, 0.4], "range_without_RPBE": [0.5, 0.4, 0.4]}}, "backward": {"rev-vdW-DF2_zero_point_change_to_the_top_eV": 0.03, "rev-vdW-DF2_prefactor_over_the_top_at_300_°C_per_s": "2.3e+12", "log10_rate_constant_per_s": {"rev-vdW-DF2": [4.7, 6.1, 7.0], "r²SCAN+rVV10": [3.7, 5.2, 6.2], "optB88-vdW": [4.6, 6.0, 6.9], "RPBE": [4.9, 6.2, 7.1], "range": [1.2, 1.0, 0.9], "range_without_RPBE": [1.0, 0.9, 0.8]}}, "from_the_gas": {"about": "Of an ideal gas that is trapped at every collision, and then either leaves or takes this step, on 15 sites a nm². It assumes a free way to where the path begins, which may be a ready hole in the layer, so the real chance may be orders of magnitude lower.", "collisions_per_site_and_s_at_10_Pa": [15000.0, 13000.0, 12000.0], "log10_chance_per_collision_if_the_way_in_is_free": {"rev-vdW-DF2": [0.0, 0.0, 0.0], "r²SCAN+rVV10": [0.0, 0.0, 0.0], "optB88-vdW": [0.0, 0.0, 0.0], "RPBE": [-3.1, -3.3, -3.4], "range": [3.1, 3.3, 3.4], "range_without_RPBE": [0.0, 0.0, 0.0]}}}, "in_rev-vdW-DF2": {"apart": {"HCHO*": "C to 1 Ir; O to 1 Ir", "HCO*": "C to 1 Ir; O to 1 Ir", "H*": "H to 1 Ir"}, "along_the_path": {"before": {"eV_against_the_top_on_the_structures_mesh": -0.12, "parting_C1–H3_Å": 1.11, "bonded": "C to 1 Ir; O to 1 Ir"}, "top": {"eV_against_the_top_on_the_structures_mesh": 0.0, "parting_C1–H3_Å": 1.18, "bonded": "C to 1 Ir; O to 1 Ir"}, "after": {"eV_against_the_top_on_the_structures_mesh": -0.63, "parting_C1–H3_Å": 2.64, "bonded": "C to 1 Ir; H to 1 Ir; O to 1 Ir"}}, "at_the_top": {"bonds_to_the_slab_Å": {"C1–Ir(s)": [2.11], "O4–Ir(s)": [2.07]}, "own_bonds_Å": {"C1–H2": 1.11, "C1–H3": 1.18, "C1–O4": 1.36}, "bader_charge_e": -0.54, "bader_charges_e": {"C1": 0.45, "H2": 0.02, "H3": -0.04, "O4": -0.97}, "work_function_eV": {"the_layer_alone": 3.1, "with_it": 3.1}, "wavenumbers_cm-1": "154i 228 265 400 435 572 989 1082 1135 1324 2068 2832", "to_the_nearest_spectators_Å": ["H3–H(l) 2.36", "H2–C(l) 2.84", "O4–C(l) 2.89"], "structure_Å": "C1 0.00 0.00 1.81; H2 -0.54 -0.47 2.66; H3 1.07 -0.49 1.80; O4 0.13 1.35 1.91; Ir(s) -0.86 -0.52 -0.04; Ir(s) 0.41 1.83 -0.08; H(l) 1.83 -2.16 3.29; C(l) -3.07 -1.77 2.69; C(l) 2.42 2.93 2.68"}}, "notes": ["Some of the clean face's values are from a cell of another width.", "On the clean face, the saddle's mode hardly changes the reacting C–H distance, so it's mainly another motion, such as a turn, a slide or an approach to the slab."], "doubts": ["The barrier to getting through the layer from the gas has no estimate here, and may be what limits this step."], "run_times": ["a search for a fragment's layers with the learned potential PET-MAD (270 atoms): 10,262 s on 16 vCPUs (AMD EPYC).", "anneals by molecular dynamics, and relaxations with a learned potential, and not DFT (210 atoms): 48 s on one shared H100.", "relaxations with a learned potential, and not DFT (210 atoms): 1 s on one shared H100.", "rev-vdW-DF2 relaxation of a slab in our DFT code, 4 runs (210 atoms): 426 to 557 s each on 16 vCPUs (AMD EPYC).", "rev-vdW-DF2 single point on a slab in our DFT code, with a search for lower electronic states, 2 runs (210 to 214 atoms): 785 to 1,086 s each on 32 vCPUs (AMD EPYC, Intel Xeon).", "a search for a fragment's poses with the learned potential PET-MAD (154 atoms): 419 s on 16 vCPUs (AMD EPYC).", "a search for a step's saddles with the learned potential PET-MAD, 2 runs (154 to 214 atoms): 1,771 to 3,761 s each on 16 vCPUs (AMD EPYC).", "a search for a fragment's poses among spectators with the learned potential PET-MAD (214 atoms): 1,308 s on 16 vCPUs (Intel Xeon).", "rev-vdW-DF2 search for a saddle and its ends in our DFT code, with the learned potential PET-MAD choosing the steps (214 atoms): 5,300 s on 16 vCPUs (Intel Xeon).", "r²SCAN+rVV10 single point on a slab in our DFT code, with a search for lower electronic states, 2 runs (210 to 214 atoms): 592 to 612 s each on 32 vCPUs (Intel Xeon).", "optB88-vdW single point on a slab in our DFT code, with a search for lower electronic states, 2 runs (210 to 214 atoms): 143 to 194 s each on 32 vCPUs (AMD EPYC, Intel Xeon).", "RPBE single point on a slab in our DFT code, with a search for lower electronic states, 2 runs (210 to 214 atoms): 113 to 217 s each on 32 vCPUs (AMD EPYC, Intel Xeon).", "rev-vdW-DF2 single point on a slab in our DFT code, with a search for lower electronic states (210 atoms): 254 s on 16 vCPUs (Intel Xeon).", "rev-vdW-DF2 force constants of an adsorbate by finite differences in our DFT code (214 atoms): 2,973 s on 16 vCPUs (Intel Xeon)."]}